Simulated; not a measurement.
{"formula": "Zn2OS", "space_group": "I-42d", "property": "point defect", "of": {"defect": "S on O's site"}, "method": {"name": "r²SCAN supercell at one k-point, searched from several starting structures in PBEsol, corrected for its size, and set against HSE06's band edges", "program": "VASP 6.6.1, with our DFT code for the band edges and the permittivity, and pydefect 0.10.1 for the correction"}, "notes": ["Charges from +2 to −2 were calculated, in a supercell of 64 atoms whose images lie 9.9 Å apart. There, at one mean-value k-point, away from Γ, VASP relaxed 15 defect structures with PBEsol, and then, with r²SCAN, the best at each charge that the defect held. A relaxation stops, often at its first step in the second functional, once it is predicted to gain under 4 meV more in the first or 8 meV in the second, and that gain is counted. One that runs out of steps may have up to 50 meV left. The size correction (after Kumagai and Oba) uses a static permittivity of 9.4 to 9.7 by axis.", "An electron that might trap itself beside it wasn't sought. Only the nearest neighbours are listed, so longer bonds may be left out.", "The remaining notes are on the crystal's structure and ground state.", "The gap of an oxide of Zn, Cd, In or tetravalent Sn in r²SCAN is often half the real one."], "caution": "Some of these results are doubtful; see the notes after them.", "values": {"stable_charges": null, "transition_levels": null, "formation_energy_with_fermi_level_at_valence_band_top_eV": null, "formation_energy_with_fermi_level_in_mid_gap_eV": null}, "structure": {"cell": {"a": 4.958, "c": 9.901}, "sites": [["Zn", "8d", 0.1943, 0.25, 0.125], ["O", "4a", 0, 0, 0], ["S", "4b", 0, 0, 0.5]], "relaxed_in": "r²SCAN", "starting_structure": "a calculated one from the Open Quantum Materials Database"}, "ground_state": {"method": "r²SCAN", "program": "our DFT code", "energy_above_hull_meV_per_atom": 65, "magnetic_order": "none"}, "notes_on_the_results": {"notes": ["The band edges are HSE06's, by our DFT code, 2.6 eV apart. Aligned by the mean electrostatic potential, HSE06's valence-band top lies 0.57 eV below r²SCAN's, and its conduction-band bottom 0.26 eV above r²SCAN's, whose gap is 1.73 eV with the supercell's settings. Unless it is said below, a deep level stays put while those edges move, so its depth changes by that edge's shift.", "The defect's levels aren't settled, since the search for a trapped hole found only one that has at most a quarter of its orbital on any one atom, and whose depth this method can't give.", "What follows is what came out all the same, and none of it is settled. The states that are counted give no level in the gap.", "At a charge of 0, it has 4 Zn at 2.26 Å, where O had 4 Zn at 2.00 Å.", "Formation energy, not settled: 0.33 eV with the Fermi level in mid-gap (0.33 eV at the valence-band top and 0.33 eV at the conduction-band bottom), under the conditions of growth that favour the defect most, with chemical potentials, counted from the elements at 0 K, of −1.96 eV for S and −3.27 eV for O, in equilibrium with solid ZnO from the Materials Project and solid ZnS from the Materials Project. These energies put the crystal 65 meV per atom above its competing phases of other formulas, so it is taken as level with them, which narrows the chemical potentials' range or fixes them.", "These further numbers aren't settled. At a charge of +1 the search for a trapped hole found one that is bound by 0.24 eV, but only 23% of it lies on its leading atom. The distortion that traps the hole costs 0.49 eV, so that its light would peak at 1.83 eV."], "on_the_method": {"known_error": "This sort of defect wasn't checked systematically, but donors' levels deeper than 0.1 eV were 0.4 eV from measured ones on average, and anion vacancies' 0.6 eV; formation energies were 0.5 eV off for Schottky and Frenkel pairs, nearly all in halides, and a like calculation of neutral oxygen vacancies was 0.8 eV off."}}, "run_times": {"this_property": ["Our DFT code, r²SCAN single point (8 atoms, 75 k-points): 6 s on 4 vCPUs (Intel Xeon).", "Our DFT code, HSE06 single point with band energies (8 atoms, 75 k-points, bands at 1 k-point): 17 s on 16 vCPUs (AMD EPYC).", "Our DFT code, r²SCAN single point with band energies (8 atoms, 147 k-points, bands at 4 k-points): 8 s on 4 vCPUs (AMD EPYC).", "Our DFT code, r²SCAN DFPT Γ-point phonons, permittivity and Born charges with their ground state (8 atoms, 128 k-points, 432-point k-mesh for the density and further k-points of its own for the field's response): 28 s on 16 vCPUs (AMD EPYC).", "pydefect, finite-size charge corrections, 16 runs: 2 to 3 s each on 4 vCPUs, summing to 35 s.", "Its runs, timed or not, include those on the perfect crystal, and any on an element, but not those behind its hull of competing phases."]}}